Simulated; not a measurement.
{"formula": "MnPtGa", "space_group": "P6_3/mmc", "property": "relaxed structure and ground state", "method": {"name": "r²SCAN", "program": "VASP 6.6.1", "in_general": "The crystal is relaxed with density functional theory in VASP, a plane-wave PAW code, using r²SCAN, a meta-GGA functional, with spin. DFT starts from a learned potential's guess (PET-MAD or PET-OMat) where that lies near the starting structure, and from the starting structure too where the guess goes far. A few collinear magnetic orders are tried wherever a moment survives, and the relaxation keeps the starting symmetry unless such an order lowers it. All this is at 0 K, for perfectly ordered crystals, without zero-point energy, spin–orbit coupling, a Hubbard U or long-range dispersion forces. VASP gives the energies, forces and stresses, and our own optimiser moves the atoms and the cell, with the stress corrected for the finite cutoff.", "caveats": ["In our tests r²SCAN made most magnetic metals' net moments too large, a few by over half. A weak moment can be several times too large, and even a large one may not be real."]}, "notes": ["In our tests r²SCAN made most magnetic metals' net moments too large, a few by over half. A weak moment can be several times too large, and even a large one may not be real."], "values": {"volume_Å3_per_atom": 15.1, "density_g_per_cm3": 11.72, "formation_energy_eV_per_atom": -0.656, "cohesive_energy_eV_per_atom": 4.56, "band_gap_eV": 0.0, "magnetic_order": "ferromagnetic", "net_spin_moment_μB_per_formula_unit": 4.06, "largest_atomic_spin_moment_μB": 4.04}, "structure": {"cell": {"a": 4.322, "c": 5.601}, "sites": [["Mn", "2a", 0, 0, 0], ["Pt", "2c", "1/3", "2/3", 0.25], ["Ga", "2d", "1/3", "2/3", 0.75]], "relaxed_in": "r²SCAN", "starting_structure": "a measured one from the Crystallography Open Database", "before_relaxation": {"space_group": "P6_3/mmc", "cell": {"a": 4.328, "c": 5.576}, "sites": [["Mn", "2a", 0, 0, 0], ["Pt", "2c", "1/3", "2/3", 0.25], ["Ga", "2d", "1/3", "2/3", 0.75]]}}, "measured": ["Measured at an unlisted temperature: a = 4.328 Å and c = 5.576 Å (Journal of the Less-Common Metals 99, 125, 1984; COD 1523336). The relaxed volume is 0.2% larger."], "notes_on_the_results": {"notes": ["Relaxed MnPtGa: space group P6_3/mmc, 6 atoms in the primitive cell, 15.10 Å³ per atom, 11.72 g/cm³", "Neighbours: Mn has 2 Mn at 2.80 Å, 6 Pt at 2.86 Å and 6 Ga at 2.86 Å. Pt has 5 Ga (3 at 2.50 and 2 at 2.80 Å) and 6 Mn at 2.86 Å. Ga has 5 Pt (3 at 2.50 and 2 at 2.80 Å) and 6 Mn at 2.86 Å. The shortest Pt–Pt distance is 3.75 Å and Ga–Ga 3.75 Å.", "Formation energy: −0.656 eV per atom, from antiferromagnetic δ-Mn (space group Im-3m, lower in r²SCAN than its usual form), fcc Pt (space group Fm-3m) and α-Ga (space group Cmce).", "Cohesive energy: 4.56 eV per atom, from free atoms. The elements' own are Mn 3.23, Pt 5.65, Ga 2.84. These all leave out spin–orbit coupling, which usually lowers a free atom's energy more than a bound one's, and so would probably lower the crystal's cohesive energy by up to about 0.20 eV per atom.", "Magnetism: ferromagnetic, with a net moment of 4.06 μB per formula unit (μ₀M = 1.045 T). The moments within atomic spheres, whose radii are about 0.4 of each atom's shortest bond and so grow with it, are Mn 4.04, Pt 0.12, Ga −0.07 μB.", "This is the lowest state found from six collinear starts. On the structure relaxed from parallel spins, rougher runs with fewer k-points give the states these energies in meV per Mn, by the share of Mn–Mn pairs that are opposed: parallel, 0; half at 2.80 Å and none at 4.32 Å, +28; all at 2.80 Å and none at 4.32 Å, +38; none at 2.80 Å and 2/3 at 4.32 Å, +59. With each relaxed and with the full k-points, the best other state of short period lies 34 meV per Mn higher. An order that turns over less often, as with two layers up and two down, or unevenly, as with one spin in four, lies closer to parallel spins, at +28 meV per Mn in the rougher runs, but isn't counted as the best other state. The list leaves out further states, from +94 up.", "Band gap (r²SCAN): none, so it is a metal. The density of states at the Fermi level, averaged over about 0.1 eV, is 0.31 per eV per atom. Its spin polarisation is 1%, in favour of the minority spin."]}, "run_times": {"this_calculation": ["VASP, r²SCAN single point, 5 runs (spin-polarised): from 96 s (6 atoms, 100 k-points, light settings) to 12 min (12 atoms, 192 k-points, light settings) on 4 vCPUs (AMD EPYC), summing to 31 min.", "VASP, r²SCAN single point, 5 runs (spin-polarised): from 3.1 min (6 atoms, 567 k-points) to 25 min (12 atoms, 192 k-points, light settings) on 16 vCPUs (AMD EPYC), summing to 71 min.", "The learned potential PET-OMat, finite-difference Hessian to precondition DFT's relaxation, 5 runs: from 8 s (6 atoms) to 11 s (12 atoms) on 4 vCPUs (AMD EPYC), summing to 47 s.", "VASP, r²SCAN relaxation, 5 runs (spin-polarised): from 5.0 min (6 atoms, 567 k-points, 2 steps) to 26 min (12 atoms, 240 k-points, 2 steps) on 16 vCPUs (AMD EPYC), summing to 71 min.", "VASP, r²SCAN single point with band energies (6 atoms, 567 k-points, bands at 114 k-points, spin-polarised): 7.5 min on 16 vCPUs (AMD EPYC).", "Together these used 42 vCPU-hours."]}}